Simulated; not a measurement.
{"formula": "CaCo4O8", "space_group": "C2/m", "property": "band gap and magnetic moments under pressure", "method": {"name": "r²SCAN+U (U = 2.3 eV on Co), from cells of slightly less and more volume with the shape and atoms relaxed, at 0 K", "program": "dft", "known_error": "In our tests of r²SCAN on nine mostly stiff crystals without moments, the gap's dE/d ln V was on average 1.0 eV from the measured one and its dE/dP 7 meV per GPa, though a soft crystal's error per GPa can be many times that, and those tests say nothing of a magnet's slopes."}, "notes": ["The remaining notes are on the crystal's structure and ground state.", "In our tests on oxides, the gap in r²SCAN with a U missed measured ones by 0.5 eV on average, and was about as often too wide as too narrow.", "r²SCAN+U can choose the wrong magnetic order, or give one to a crystal that really has none."], "caution": "Some of these results are doubtful; see the notes after them.", "structure": {"cell": {"a": 12.432, "b": 2.866, "c": 8.7, "beta": 129.83}, "sites": [["Ca", "2a", 0, 0, 0], ["Co", "4i", 0.1407, 0, 0.4676], ["Co", "4i", 0.3355, 0, 0.1786], ["O", "4i", 0.0456, 0, 0.7556], ["O", "4i", 0.299, 0, 0.9327], ["O", "4i", 0.3407, 0, 0.6614], ["O", "4i", 0.3701, 0, 0.4097]], "relaxed_in": "r²SCAN+U (U = 2.3 eV on Co)", "starting_structure": "a calculated one from the Materials Project"}, "values": {"gap_slope_with_pressure_meV_per_GPa": -3.4, "gap_slope_with_log_volume_eV": 0.66, "least_direct_gap_slope_with_log_volume_eV": 0.62, "log_moment_slope_with_log_volume": 1.47, "hydrostatic_bulk_modulus_GPa": 196}, "ground_state": {"method": "r²SCAN+U", "program": "dft", "energy_above_hull_meV_per_atom": 79, "band_gap_eV": 0.64, "magnetic_order": "antiferromagnetic"}, "notes_on_the_results": {"notes": ["With 2% less and more volume (steps of 0.02 in ln V), and the shape and atoms relaxed, in the same magnetic order, the pressure changes by +4.11 and −3.74 GPa, which is a bulk modulus of 196 GPa. Each 1% of volume changes a by 0.54%, b by 0.29% and c by 0.37%, and the angles too.", "The r²SCAN+U gap changes by −10 meV when squeezed and by +16 meV when stretched, so dE/d ln V is 0.66 eV and dE/dP is −3.4 meV per GPa. The two sides differ, so that slope is rough.", "The least direct gap changes by −11 meV when squeezed and by +14 meV when stretched, so its dE/d ln V is 0.62 eV and its dE/dP is −3.2 meV per GPa.", "The integral of the spin density's size, which is 0.17 μB per atom, changes by −3.06% when squeezed and by +2.81% when stretched, so d ln m/d ln V is 1.47.", "A slope of under 1 eV in the volume is within the method's error, so even its sign is unsure.", "The remaining notes are on the crystal's structure and ground state.", "The crystal's relaxation began in space group Cm with 13 atoms in the primitive cell, and ended within 0.03 Å of the higher symmetry of space group C2/m.", "Another structure of this formula, one from the Materials Project in space group C2/m too but 25% larger in volume, lies 41 meV per atom below the crystal."]}, "run_times": {"this_property": ["r²SCAN+U relaxation in a fixed cell, 9 runs (13 atoms, 324 k-points, spin-polarised): from 46 s (3 steps) to 93 s (5 steps) on 16 vCPUs, summing to 9.3 min.", "r²SCAN+U single point with band energies, 3 runs (13 atoms, 324 k-points, bands at 65 k-points, spin-polarised): 29 to 48 s each on 16 vCPUs (Intel Xeon), summing to 1.8 min.", "Together these used 3.0 vCPU-hours."]}}